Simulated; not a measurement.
{"formula": "Ti4VCo5", "space_group": "P4/mmm", "property": "orbital make-up of the electronic states", "method": {"name": "r²SCAN, with Löwdin's projections of the states", "program": "our DFT code", "known_error": "In our tests on 61 crystals, our DFT code and VASP agreed within 0.05 eV on a centre and 1 point on a share nine times in ten, but another choice of orbitals often changes a share by 10 to 60% of itself, and typically moves a centre by 0.1 eV, or by 0.3 for an early metal's d and 0.7 for a metal's p."}, "notes": ["Our DFT code projects the states on free atoms' orbitals, made orthogonal by Löwdin's method, and our own script averages over energy, so counts and shares are approximate.", "A shell's centre is the mean energy of the middle 80% of its filled states, over all its element's atoms, and its marks are the means around their 10% and 90% points. Its count includes its share of the bonds, so a formally empty shell has one too.", "Energies are from the Fermi level, and states are counted down to −12 eV, or −17 for Ti 3d and V 3d. A shell may have gaps between its marks, so its centre is a mean and needn't be a level. Weight in a distant band can pull a mark far out, and the centre too.", "Densities of states are of both spins, and are converged to about 5%, except beside narrow peaks and in dips. Those at the Fermi level are averaged over about 0.1 eV, so beside a steep edge they take in its tail.", "The rest of the states lies in shells that aren't named, such as most elements' outer s, or in no orbital, as between the atoms. Most metals' empty p shells aren't projected on, so their neighbours' counts and shares take in part of that weight.", "The remaining notes are on the crystal's structure and ground state.", "r²SCAN puts the magnetic metals Cr, Fe and Co too low in energy beside many of their compounds, so one that has been made can seem unstable, most of all where that element is among its competing phases.", "r²SCAN can give a metal moments that are too large, or that the real one lacks, and can choose the wrong order."], "structure": {"cell": {"a": 2.974, "c": 14.784}, "sites": [["Ti", "2g", 0, 0, 0.1951], ["Ti", "2g", 0, 0, 0.3984], ["V", "1a", 0, 0, 0], ["Co", "1d", 0.5, 0.5, 0.5], ["Co", "2h", 0.5, 0.5, 0.0967], ["Co", "2h", 0.5, 0.5, 0.2974]], "relaxed_in": "r²SCAN", "starting_structure": "a calculated one from the Alexandria database"}, "values": {"filled_shells": {"Ti 3d": {"electrons_per_atom": 2.9, "centre_eV": -2.38, "lower_mark_eV": -4.2, "upper_mark_eV": -0.6}, "V 3d": {"electrons_per_atom": 4.0, "centre_eV": -1.85, "lower_mark_eV": -4.1, "upper_mark_eV": -0.4}, "Co 3d": {"electrons_per_atom": 7.8, "centre_eV": -2.62, "lower_mark_eV": -4.0, "upper_mark_eV": -1.4}}, "states_at_the_fermi_level_per_eV_per_atom": 0.51, "mean_states_per_eV_per_atom_in_ranges_from_the_fermi_level": {"−1.5 to 0 eV": 0.78, "−0.3 to 0 eV": 0.52, "0 to 0.3 eV": 0.59, "0 to 1.5 eV": 1.28}, "shares_at_the_fermi_level_percent": {"Ti 3d": 51, "Co 3d": 17, "V 3d": 15, "the rest": 17}, "states_at_the_fermi_level_per_eV_per_atom_of_its_element": {"Ti 3d": 0.65, "V 3d": 0.74, "Co 3d": 0.18}}, "ground_state": {"method": "r²SCAN", "program": "our DFT code", "energy_above_hull_meV_per_atom": 3, "magnetic_order": "ferromagnetic"}, "notes_on_the_results": {"notes": ["Within 1.5 eV of the Fermi level the density of states, per eV and atom and averaged over about 0.1 eV, is highest (2.39) at +1.20 eV. Within 1.5 eV of the Fermi level it is lowest (0.51) at the Fermi level."]}, "run_times": {"this_property": ["Our DFT code, r²SCAN single point with density of states (10 atoms, 432 k-points, 2,420-point k-mesh for the density of states, spin-polarised): 42 s on 16 vCPUs (AMD EPYC)."]}}